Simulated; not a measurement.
{"formula": "ScNi3", "space_group": "Pm-3m", "property": "optical response and colour of a metal", "method": {"name": "r²SCAN", "program": "dft", "known_error": "In our tests on 21 metals, its reflectance near 633 nm missed the measured one by 4 percentage points in the median, but by 19 to 28 in copper, TiN and AuAl₂, and in an earlier test by 38 in VN."}, "notes": ["The spectrum is that of independent particles, without local fields or spin–orbit coupling. The free electrons' damping isn't calculated, but taken as 0.1 eV. The transitions between bands are smeared by 0.1 eV, and their lifetimes, which would smooth peaks and dips, are left out.", "A reflectance is a flat surface's at normal incidence, and the colour is that of its mirror reflection in daylight. They and ε are means over polarisations. The film is free-standing and has that mean ε, and the sunlight is AM1.5G. The sphere is far smaller than the wavelength, and a value for a range is a mean over photon energy. The dip is the lowest clear local minimum from 390 to 750 nm, and its place is only rough.", "These are the figures of the magnetic order that is given, and can change much with that order. The plasma energy and colour can be far off if the moments are false.", "The lowest plasmon is taken as the first energy at which ε₁ rises through zero with an ε₂ under 2, or under 5 if that zero is sharp. The strongest peak of energy loss can lie far higher. Over 8 eV ε₁ often grazes zero, so the plasmon can be many eV wide, and another zero could have counted. Its energy hasn't been tested against measurement."], "caution": "The crystal's structure or ground state is in some doubt; see the notes after the results.", "structure": {"cell": {"a": 3.673}, "sites": [["Sc", "1a", 0, 0, 0], ["Ni", "3c", 0, 0.5, 0.5]], "relaxed_in": "r²SCAN", "starting_structure": "a calculated one from the Materials Project"}, "values": {"unscreened_plasma_energy_of_free_electrons_eV": 4.07, "lowest_plasmon_eV": 13.15, "interband_onset_eV": null, "reflectance_percent": {"450 nm": 58, "550 nm": 61, "633 nm": 63, "650 nm": 63}, "permittivity_at_633_nm": {"ε1": 0.98, "ε2": 38}, "dip_in_reflectance": {"wavelength_nm": 400, "reflectance_percent": 54}, "interband_ε2": {"0.5 eV": 18, "0.75 eV": 22, "1 eV": 23, "1.25 eV": 22, "1.5 eV": 33, "2 eV": 36, "3 eV": 18, "5 eV": 8.4}, "colour_CIELAB": {"L*": 83, "a*": -1, "b*": 3, "C*": 3}, "sunlight_absorbed_by_an_opaque_piece_percent": 42, "daylight_through_a_10_nm_film_percent": 13, "absorption_of_a_small_sphere_in_water_um2_per_um3": {"400 to 700 nm": 11, "700 to 1350 nm": 2.9}, "mean_interband_ε2_from_800_to_2500_nm": 24}, "ground_state": {"method": "r²SCAN", "program": "dft", "energy_above_hull_meV_per_atom": 38, "magnetic_order": "ferromagnetic"}, "notes_on_the_results": {"notes": ["The mean ε₁ first rises through zero at 0.69 eV, but with an ε₂ of 29 that is too damped to count as a plasmon. The lowest zero that is sharp, or has little loss, is the plasmon at 13.15 eV.", "Up to 8 eV, the mean ε₂ of the transitions between bands has a local peak of 44 at 1.8 eV. It is already over 1 at 0.3 eV, the lowest energy that is looked at, so no onset is given. A clear window, in which it stays under 1 just above the plasmon, is looked for only where the plasmon lies under 5 eV.", "The absorption of a small sphere of it in water has no strong, clear peak between 0.5 and 5 eV, but rises to 60 μm² per μm³ by 5 eV. The sphere's plasmon needs ε₁ near −3.5 and a small ε₂.", "The remaining notes are on the crystal's structure and ground state.", "The crystal lies 38 meV per atom above another structure of this formula, one built by analogy with a form of YNi₃, in space group R-3m.", "DFT often gives a metal weak moments that the real one lacks, so this one's may not be real."]}, "run_times": {"this_property": ["r²SCAN single point with independent-particle optics (4 atoms, 4,394 k-points, 70 bands, k·p interpolation between the k-points, spin-polarised): 76 s on 4 vCPUs (AMD EPYC)."]}}